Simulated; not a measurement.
{"material": "amorphous Lu₀.₉Ga₀.₁O₁.₅ on GaN", "family": "amorphous insulators on GaN and silicon carbide", "design": {"channel": "GaN", "host": "Lu", "guest": "Ga", "share": 0.1, "nitrogen": 0}, "what": "one cell of amorphous Lu₀.₉Ga₀.₁O₁.₅", "formula": "Ga4Lu36O60", "method": "Quenched from the melt with the learned potential PET-MAD, which also gave the vibrations, and relaxed with its cell in r²SCAN (our DFT code). The gap with vibrations is from one snapshot, so its difference from the gap at rest is noisy. A gap is at Γ. It passes over one filled level for every 20 anions, and up to as many empty ones that are spread over fewer than ten atoms. The optical permittivity is from r²SCAN in VASP.", "check_against_measurements": {"summary": "Barriers for holes were compared with 18 photoemission values from three groups, mostly of simple oxides on GaN. A change of insulator within one group's values was 0.63 eV off, against 1.03 eV for predicting no change, but among the metal oxides alone it was hardly better than predicting no change. Barriers for electrons failed the same check (1.6 eV off, no better than no change), and oxynitrides, the interface's own dipole and the other properties are unchecked.", "properties": {"barrier for holes": {"bar": "missed, with an error in a change of 0.63 eV, where 0.5 was allowed and predicting no change gives 1.03", "least_change_taken_as_resolved": "0.65 eV"}}, "failed": {"barrier for electrons": "an error in a change of 1.63 eV, against a bar of 0.50 and 1.60 for predicting no change"}}, "known_limit": "Against 12 measured cases on GaN and SiC, ten of this method's conduction edges were within about 0.8 eV, as often high as low. MgO's was about 3 eV too low, and that of an oxide of Al and Ti 1.5 eV too high. So a change in the barrier for electrons between insulators was no better than predicting none.", "caveats": ["By our own rule, a cell is partly crystallised if its cations' strongest Bragg peak is over half a perfect crystal's. Glassy ones have 0.15 to 0.4 of it, and some lie between.", "The hybrid's gaps of these glasses can miss those of real films by about 2 eV either way. Silica's is 9.9 eV against a measured 8.9 (Afanas'ev and Stesmans, 2000), and MgO's barriers on GaN are 2.3 eV for holes and 0.1 for electrons, against a measured 1.2 and 2.8 (Supardan and colleagues, 2019)."], "quench_ps": 14.1, "partly_crystallised": false, "density_g_cm3": 8.98, "optical_permittivity_zz": 3.634, "gap_ev": {"r2scan": 3.684, "hse06": 4.843, "dielectric_dependent_pbe0": 5.812, "dielectric_dependent_pbe0_with_vibrations": 5.384}, "cations": {"Ga": {"anions_around": 4.25, "median_bond_angstrom": 1.875}, "Lu": {"anions_around": 6.222, "median_bond_angstrom": 2.234}}, "largest_force_left_ev_angstrom": 0.054, "structure_from_learned_potential": {"lattice_angstrom": [[11.215, 0.0, 0.0], [0.0, 11.215, 0.0], [0.0, 0.0, 11.215]], "sites_fractional": [["Lu", 0.7969, 0.0408, 0.7828], ["Lu", 0.842, 0.5081, 0.1236], ["O", 0.5146, 0.4393, 0.3542], ["Ga", 0.8624, 0.2265, 0.3019], ["Lu", 0.2994, 0.1264, 0.8909], ["O", 0.2249, 0.5208, 0.9317], ["Lu", 0.7323, 0.0276, 0.1691], ["Lu", 0.1879, 0.6759, 0.8083], ["O", 0.6998, 0.2095, 0.2579], ["O", 0.5274, 0.9641, 0.5549], ["Lu", 0.6611, 0.6054, 0.865], ["O", 0.1655, 0.3311, 0.6971], ["Lu", 0.9276, 0.7971, 0.2725], ["Lu", 0.3749, 0.5842, 0.2772], ["O", 0.7604, 0.7298, 0.3232], ["O", 0.5913, 0.9262, 0.0942], ["O", 0.4832, 0.5015, 0.8578], ["Lu", 0.2317, 0.8668, 0.0544], ["O", 0.2816, 0.684, 0.1404], ["O", 0.5574, 0.7024, 0.0041], ["Lu", 0.5109, 0.8719, 0.9227], ["Lu", 0.0411, 0.2932, 0.0972], ["Lu", 0.7432, 0.3333, 0.6189], ["O", 0.9522, 0.143, 0.1816], ["O", 0.5136, 0.7106, 0.2832], ["O", 0.5558, 0.9995, 0.3135], ["O", 0.5974, 0.225, 0.5343], ["O", 0.4402, 0.4256, 0.5912], ["Lu", 0.4492, 0.0718, 0.167], ["O", 0.2372, 0.5591, 0.4075], ["Lu", 0.4164, 0.1077, 0.6263], ["O", 0.1271, 0.3313, 0.4431], ["Ga", 0.4873, 0.3282, 0.4691], ["O", 0.7191, 0.3707, 0.0157], ["Ga", 0.8029, 0.248, 0.943], ["Lu", 0.9719, 0.9981, 0.0431], ["Lu", 0.2539, 0.4307, 0.5644], ["Lu", 0.2366, 0.1987, 0.3468], ["O", 0.1106, 0.8007, 0.6861], ["Lu", 0.5612, 0.3241, 0.8583], ["O", 0.2816, 0.8346, 0.4135], ["O", 0.9247, 0.3747, 0.6769], ["Lu", 0.6539, 0.591, 0.3921], ["Lu", 0.1614, 0.7193, 0.5169], ["Lu", 0.664, 0.7468, 0.1515], ["Lu", 0.0972, 0.9683, 0.7633], ["O", 0.8192, 0.991, 0.3427], ["O", 0.6784, 0.5297, 0.2078], ["O", 0.011, 0.5856, 0.7907], ["O", 0.5515, 0.7038, 0.5278], ["O", 0.4385, 0.4868, 0.1257], ["O", 0.6381, 0.9475, 0.8055], ["O", 0.9637, 0.2496, 0.9222], ["O", 0.2789, 0.6088, 0.6509], ["O", 0.7889, 0.7032, 0.736], ["O", 0.9938, 0.4603, 0.0174], ["O", 0.4887, 0.251, 0.028], ["Lu", 0.1218, 0.5899, 0.083], ["Lu", 0.6705, 0.0675, 0.4499], ["O", 0.7946, 0.6502, 0.0017], ["O", 0.1139, 0.0737, 0.4265], ["Lu", 0.8885, 0.5643, 0.6353], ["O", 0.9226, 0.3729, 0.2506], ["O", 0.1423, 0.0041, 0.9475], ["O", 0.6744, 0.4605, 0.74], ["O", 0.84, 0.8736, 0.119], ["Lu", 0.0581, 0.4846, 0.35], ["Lu", 0.6489, 0.8315, 0.6532], ["O", 0.0884, 0.7455, 0.9728], ["O", 0.7266, 0.2245, 0.7928], ["O", 0.3275, 0.7746, 0.9044], ["O", 0.7926, 0.0906, 0.9938], ["O", 0.3517, 0.2296, 0.4907], ["O", 0.7632, 0.4882, 0.5077], ["O", 0.3788, 0.9961, 0.004], ["O", 0.1748, 0.412, 0.193], ["O", 0.0866, 0.897, 0.188], ["O", 0.2857, 0.026, 0.2493], ["Lu", 0.4698, 0.5906, 0.6699], ["Lu", 0.3256, 0.3446, 0.0867], ["O", 0.9815, 0.0805, 0.6672], ["O", 0.2672, 0.0446, 0.7221], ["O", 0.9275, 0.9234, 0.862], ["O", 0.3904, 0.2472, 0.2365], ["Lu", 0.0598, 0.4024, 0.8391], ["O", 0.8675, 0.2028, 0.4679], ["Lu", 0.4697, 0.8492, 0.4077], ["Lu", 0.9399, 0.9999, 0.4893], ["Lu", 0.5867, 0.3615, 0.18], ["Ga", 0.1673, 0.9359, 0.3358], ["O", 0.5442, 0.7296, 0.7753], ["O", 0.1959, 0.2577, 0.9844], ["O", 0.4436, 0.1998, 0.7832], ["O", 0.9867, 0.618, 0.2196], ["Lu", 0.0327, 0.2463, 0.5872], ["O", 0.0362, 0.8439, 0.4255], ["O", 0.7737, 0.9739, 0.5935], ["Lu", 0.3954, 0.6105, 0.9859], ["Lu", 0.9163, 0.7347, 0.8831], ["O", 0.0203, 0.5885, 0.5064]]}, "structure_after_r2scan": {"lattice_angstrom": [[11.371, 0.463, -0.025], [0.463, 10.962, 0.268], [-0.025, 0.268, 11.209]], "sites_fractional": [["Lu", 0.7661, 0.0385, 0.7734], ["Lu", 0.8525, 0.5423, 0.1615], ["O", 0.5196, 0.4473, 0.3683], ["Ga", 0.8552, 0.2359, 0.3088], ["Lu", 0.268, 0.1487, 0.8699], ["O", 0.2338, 0.5161, 0.9589], ["Lu", 0.7349, 0.0437, 0.1622], ["Lu", 0.1911, 0.6607, 0.8098], ["O", 0.6971, 0.2122, 0.2747], ["O", 0.5294, 0.9646, 0.5225], ["Lu", 0.6616, 0.5925, 0.8771], ["O", 0.1658, 0.304, 0.7309], ["Lu", 0.9307, 0.8114, 0.2711], ["Lu", 0.3716, 0.6072, 0.2964], ["O", 0.7814, 0.6985, 0.2796], ["O", 0.5934, 0.9482, 0.0537], ["O", 0.4757, 0.5129, 0.863], ["Lu", 0.2271, 0.8777, 0.0454], ["O", 0.2738, 0.6953, 0.1436], ["O", 0.5516, 0.7099, 0.0012], ["Lu", 0.4905, 0.8807, 0.9003], ["Lu", 0.0328, 0.2884, 0.1195], ["Lu", 0.739, 0.3466, 0.6143], ["O", 0.917, 0.1473, 0.1758], ["O", 0.5225, 0.7214, 0.2692], ["O", 0.5822, 0.9899, 0.2811], ["O", 0.6173, 0.2212, 0.5364], ["O", 0.4533, 0.4092, 0.6143], ["Lu", 0.4536, 0.0723, 0.143], ["O", 0.2482, 0.5305, 0.4178], ["Lu", 0.4403, 0.0898, 0.6483], ["O", 0.1406, 0.3144, 0.4765], ["Ga", 0.494, 0.3265, 0.4797], ["O", 0.6927, 0.3909, 0.9766], ["Ga", 0.7937, 0.2639, 0.9281], ["Lu", 0.9588, 0.0159, 0.0212], ["Lu", 0.2663, 0.4027, 0.5924], ["Lu", 0.2534, 0.1951, 0.358], ["O", 0.1131, 0.7896, 0.6786], ["Lu", 0.5446, 0.3277, 0.8524], ["O", 0.2888, 0.7894, 0.3935], ["O", 0.9154, 0.3775, 0.6974], ["Lu", 0.6569, 0.5904, 0.3787], ["Lu", 0.1666, 0.6996, 0.5171], ["Lu", 0.6604, 0.773, 0.1328], ["Lu", 0.109, 0.9545, 0.7596], ["O", 0.8273, 0.9786, 0.3433], ["O", 0.6846, 0.5004, 0.2095], ["O", 0.015, 0.5838, 0.7995], ["O", 0.5549, 0.7035, 0.5165], ["O", 0.4188, 0.4887, 0.1501], ["O", 0.5907, 0.9763, 0.7638], ["O", 0.9541, 0.2507, 0.9405], ["O", 0.2828, 0.5899, 0.659], ["O", 0.7871, 0.7058, 0.7395], ["O", 0.9966, 0.4704, 0.042], ["O", 0.4856, 0.2577, 0.0319], ["Lu", 0.1203, 0.6091, 0.086], ["Lu", 0.6718, 0.0625, 0.4369], ["O", 0.7897, 0.6613, 0.0065], ["O", 0.1231, 0.0645, 0.4034], ["Lu", 0.8947, 0.5681, 0.6389], ["O", 0.9285, 0.3769, 0.2691], ["O", 0.128, 0.0194, 0.9344], ["O", 0.6542, 0.4804, 0.722], ["O", 0.8439, 0.8865, 0.1108], ["Lu", 0.0748, 0.4688, 0.3642], ["Lu", 0.6429, 0.8246, 0.6375], ["O", 0.0833, 0.7567, 0.9644], ["O", 0.7201, 0.2324, 0.7792], ["O", 0.3161, 0.7771, 0.8982], ["O", 0.7762, 0.1024, 0.9781], ["O", 0.3679, 0.2271, 0.506], ["O", 0.7788, 0.5034, 0.5052], ["O", 0.3595, 0.0066, 0.9948], ["O", 0.1757, 0.3466, 0.2301], ["O", 0.0894, 0.9085, 0.1806], ["O", 0.3218, 0.9967, 0.2657], ["Lu", 0.4806, 0.5885, 0.6672], ["Lu", 0.3157, 0.3474, 0.0952], ["O", 0.9956, 0.0728, 0.6586], ["O", 0.2808, 0.0268, 0.7197], ["O", 0.9153, 0.9302, 0.8513], ["O", 0.4042, 0.2353, 0.2446], ["Lu", 0.0559, 0.3953, 0.8642], ["O", 0.8789, 0.2042, 0.4714], ["Lu", 0.4609, 0.868, 0.3785], ["Lu", 0.9511, 0.0011, 0.4881], ["Lu", 0.5754, 0.3603, 0.1871], ["Ga", 0.1762, 0.9231, 0.3256], ["O", 0.5431, 0.7357, 0.7678], ["O", 0.1824, 0.2707, 0.9935], ["O", 0.4243, 0.2081, 0.7899], ["O", 0.012, 0.6229, 0.2393], ["Lu", 0.0275, 0.2501, 0.6061], ["O", 0.0469, 0.8381, 0.4205], ["O", 0.7756, 0.9681, 0.5904], ["Lu", 0.3973, 0.6158, 0.0002], ["Lu", 0.9091, 0.7379, 0.8829], ["O", 0.0345, 0.5714, 0.5203]]}, "run_times": ["r²SCAN and HSE06 on the channel's crystal in our DFT code (4 atoms): 11 s on 16 vCPUs (Intel Xeon).", "melt, quench and vibrations of the glass with PET-MAD, 6 runs (100 atoms): 2,247 to 3,230 s each on 4 vCPUs (AMD EPYC).", "r²SCAN relaxation of the glass in our DFT code, 6 runs (100 atoms): 243 to 832 s each on 16 vCPUs (AMD EPYC, Intel Xeon).", "levels of the glass in our DFT code, once with HSE06 and twice with dielectric-dependent PBE0, 6 runs (100 atoms): 797 to 1,416 s each on 16 vCPUs (Intel Xeon).", "melt and quench of the insulator on the channel with PET-MAD, 10 runs (282 atoms): 1,160 to 3,391 s each on 16 vCPUs (AMD EPYC).", "r²SCAN relaxation of the stack in our DFT code, 10 runs (372 atoms): 436 to 831 s each on 16 vCPUs (Intel Xeon)."]}